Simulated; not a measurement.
{"series": "Grain boundaries in MgO (rock salt): the misorientation of the (114) twin, on other planes through [1-10]", "what_changes": "the plane's inclination to (114)", "about": "These values are gathered from the members' own records, and the series may have further members that aren't given here. A pair of members is compared in the methods that have both. The methods disagree on it if two put it in opposite orders, each by more than any stated margin, and it's otherwise too close to tell if one is within that margin. Signs are counted likewise. A percentage is null where the mean size is within the margin. Agreement between methods doesn't show that they're right.", "quantities": [{"quantity": "the boundary's energy, in J/m²", "methods_and_checks": [{"for": ["0°, Σ9 (114)[1-10] symmetric tilt boundary", "64.8°, Σ9 (771)/(-5-57)[1-10] asymmetric tilt boundary", "90°, Σ9 (221)[1-10] symmetric tilt boundary"], "about": "DFT at 0 K in the DFT code, on the lowest form that a search with potentials found, but for any that was set aside. r²SCAN relaxed it, and HSE06 and PBEsol are single points, scaled to their own bulk volumes. The boundary has the crystal's own composition. The parted faces keep the boundary's repeat, or a small multiple of it, with no larger reconstruction, and may keep part of the boundary. A larger repeat or a further search may find a weaker cut. Too few measurements could be compared to pass or fail our energies of oxides' boundaries. The mean error of r²SCAN was 0.83 J/m² for 2 loosely measured polycrystals, MgO and Al₂O₃ (45% of their size). Two or three ordered boundaries stood for each."}, {"for": ["35.3°, Σ9 (111)/(-1-15)[1-10] asymmetric tilt boundary"], "about": "DFT at 0 K in the DFT code, on the lowest form that a search with potentials found, but for any that was set aside. r²SCAN relaxed it, and HSE06 and PBEsol are single points, scaled to their own bulk volumes. The boundary has the crystal's own composition. The parted faces keep the boundary's repeat, with no larger reconstruction, and may keep part of the boundary. A larger repeat or a further search may find a weaker cut. Too few measurements could be compared to pass or fail our energies of oxides' boundaries. The mean error of r²SCAN was 0.83 J/m² for 2 loosely measured polycrystals, MgO and Al₂O₃ (45% of their size). Two or three ordered boundaries stood for each."}], "members": [{"member": "0°, Σ9 (114)[1-10] symmetric tilt boundary", "r²SCAN": 2.398, "HSE06": 2.268, "PBEsol": 2.267}, {"member": "35.3°, Σ9 (111)/(-1-15)[1-10] asymmetric tilt boundary", "r²SCAN": 2.408, "HSE06": 2.281, "PBEsol": 2.273}, {"member": "64.8°, Σ9 (771)/(-5-57)[1-10] asymmetric tilt boundary", "r²SCAN": 2.674, "HSE06": 2.6, "PBEsol": 2.5}, {"member": "90°, Σ9 (221)[1-10] symmetric tilt boundary", "r²SCAN": 2.302, "HSE06": 2.241, "PBEsol": 2.165}], "agreement": {"margin": 0.02, "all methods": {"on_each_member's_sign": {"agree": 4, "disagree": 0}, "on_each_pair's_order": {"agree": 5, "disagree": 0, "too_close_to_tell": 1}}, "HSE06 against r²SCAN": {"on_each_member's_sign": {"agree": 4, "disagree": 0}, "on_each_pair's_order": {"agree": 5, "disagree": 0, "too_close_to_tell": 1}, "mean_difference": -0.098, "mean_absolute_difference_as_percent_of_the_mean_size": 4.0, "mean_absolute_difference_in_changes_between_members_as_percent_of_their_mean_size": 23.1}, "PBEsol against r²SCAN": {"on_each_member's_sign": {"agree": 4, "disagree": 0}, "on_each_pair's_order": {"agree": 5, "disagree": 0, "too_close_to_tell": 1}, "mean_difference": -0.144, "mean_absolute_difference_as_percent_of_the_mean_size": 5.9, "mean_absolute_difference_in_changes_between_members_as_percent_of_their_mean_size": 11.6}}}, {"quantity": "the work of separation, in J/m²", "methods_and_checks": [{"for": ["0°, Σ9 (114)[1-10] symmetric tilt boundary", "64.8°, Σ9 (771)/(-5-57)[1-10] asymmetric tilt boundary", "90°, Σ9 (221)[1-10] symmetric tilt boundary"], "about": "DFT at 0 K in the DFT code, on the lowest form that a search with potentials found, but for any that was set aside. r²SCAN relaxed it, and HSE06 and PBEsol are single points, scaled to their own bulk volumes. The boundary has the crystal's own composition. The parted faces keep the boundary's repeat, or a small multiple of it, with no larger reconstruction, and may keep part of the boundary. A larger repeat or a further search may find a weaker cut. Too few measurements could be compared to pass or fail our energies of oxides' boundaries. The mean error of r²SCAN was 0.83 J/m² for 2 loosely measured polycrystals, MgO and Al₂O₃ (45% of their size). Two or three ordered boundaries stood for each."}, {"for": ["35.3°, Σ9 (111)/(-1-15)[1-10] asymmetric tilt boundary"], "about": "DFT at 0 K in the DFT code, on the lowest form that a search with potentials found, but for any that was set aside. r²SCAN relaxed it, and HSE06 and PBEsol are single points, scaled to their own bulk volumes. The boundary has the crystal's own composition. The parted faces keep the boundary's repeat, with no larger reconstruction, and may keep part of the boundary. A larger repeat or a further search may find a weaker cut. Too few measurements could be compared to pass or fail our energies of oxides' boundaries. The mean error of r²SCAN was 0.83 J/m² for 2 loosely measured polycrystals, MgO and Al₂O₃ (45% of their size). Two or three ordered boundaries stood for each."}], "members": [{"member": "0°, Σ9 (114)[1-10] symmetric tilt boundary", "r²SCAN": 1.56, "HSE06": 1.42, "PBEsol": 1.44}, {"member": "35.3°, Σ9 (111)/(-1-15)[1-10] asymmetric tilt boundary", "r²SCAN": 1.77, "HSE06": 1.61, "PBEsol": 1.64}, {"member": "64.8°, Σ9 (771)/(-5-57)[1-10] asymmetric tilt boundary", "r²SCAN": 1.86, "HSE06": 1.65, "PBEsol": 1.76}, {"member": "90°, Σ9 (221)[1-10] symmetric tilt boundary", "r²SCAN": 2.19, "HSE06": 1.95, "PBEsol": 2.05}], "agreement": {"margin": 0.04, "all methods": {"on_each_member's_sign": {"agree": 4, "disagree": 0}, "on_each_pair's_order": {"agree": 5, "disagree": 0, "too_close_to_tell": 1}}, "HSE06 against r²SCAN": {"on_each_member's_sign": {"agree": 4, "disagree": 0}, "on_each_pair's_order": {"agree": 5, "disagree": 0, "too_close_to_tell": 1}, "mean_difference": -0.188, "mean_absolute_difference_as_percent_of_the_mean_size": 10.2, "mean_absolute_difference_in_changes_between_members_as_percent_of_their_mean_size": 17.7}, "PBEsol against r²SCAN": {"on_each_member's_sign": {"agree": 4, "disagree": 0}, "on_each_pair's_order": {"agree": 6, "disagree": 0}, "mean_difference": -0.123, "mean_absolute_difference_as_percent_of_the_mean_size": 6.6, "mean_absolute_difference_in_changes_between_members_as_percent_of_their_mean_size": 6.6}}}, {"quantity": "the excess volume, in Å³/Å²", "methods_and_checks": [{"for": ["0°, Σ9 (114)[1-10] symmetric tilt boundary", "64.8°, Σ9 (771)/(-5-57)[1-10] asymmetric tilt boundary", "90°, Σ9 (221)[1-10] symmetric tilt boundary"], "about": "DFT at 0 K in the DFT code, on the lowest form that a search with potentials found, but for any that was set aside. r²SCAN relaxed it, and HSE06 and PBEsol are single points, scaled to their own bulk volumes. The boundary has the crystal's own composition. The parted faces keep the boundary's repeat, or a small multiple of it, with no larger reconstruction, and may keep part of the boundary. A larger repeat or a further search may find a weaker cut. Too few measurements could be compared to pass or fail our energies of oxides' boundaries. The mean error of r²SCAN was 0.83 J/m² for 2 loosely measured polycrystals, MgO and Al₂O₃ (45% of their size). Two or three ordered boundaries stood for each."}, {"for": ["35.3°, Σ9 (111)/(-1-15)[1-10] asymmetric tilt boundary"], "about": "DFT at 0 K in the DFT code, on the lowest form that a search with potentials found, but for any that was set aside. r²SCAN relaxed it, and HSE06 and PBEsol are single points, scaled to their own bulk volumes. The boundary has the crystal's own composition. The parted faces keep the boundary's repeat, with no larger reconstruction, and may keep part of the boundary. A larger repeat or a further search may find a weaker cut. Too few measurements could be compared to pass or fail our energies of oxides' boundaries. The mean error of r²SCAN was 0.83 J/m² for 2 loosely measured polycrystals, MgO and Al₂O₃ (45% of their size). Two or three ordered boundaries stood for each."}], "members": [{"member": "0°, Σ9 (114)[1-10] symmetric tilt boundary", "r²SCAN": 1.32}, {"member": "35.3°, Σ9 (111)/(-1-15)[1-10] asymmetric tilt boundary", "r²SCAN": 1.26}, {"member": "64.8°, Σ9 (771)/(-5-57)[1-10] asymmetric tilt boundary", "r²SCAN": 0.63}, {"member": "90°, Σ9 (221)[1-10] symmetric tilt boundary", "r²SCAN": 0.59}]}]}